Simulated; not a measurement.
{"formula": "Co3O4", "space_group": "Fd-3m", "property": "relaxed structure and ground state", "method": {"name": "r²SCAN+U (U = 2.3 eV on Co)", "program": "dft", "in_general": "The crystal is relaxed with density functional theory in a plane-wave PAW code, using r²SCAN+U, with spin. That is r²SCAN, a meta-GGA functional, with Dudarev's U of 1.4 eV on Ti, 1 eV on V, 1 eV on Cr, 1.7 eV on Mn, 2.5 eV on Fe, 2.3 eV on Co, 2.4 eV on Ni, 2.7 eV on Mo and 3 eV on W. DFT starts from a learned potential's guess (PET-MAD or PET-OMat) where that lies near the starting structure, and from the starting structure too where the guess goes far. A few collinear magnetic orders are tried wherever a moment survives, and the relaxation keeps the starting symmetry unless such an order, or an order of the orbitals, lowers it. All this is at 0 K, for perfectly ordered crystals, without zero-point energy, spin–orbit coupling or long-range dispersion forces. Each U acts on the metal's d orbitals, made orthogonal to its neighbours' orbitals. Shinagawa et al. fitted the values to oxides' enthalpies and cathodes' voltages (2026, arXiv:2611.35542), and we refitted V's and Fe's to measured enthalpies, since theirs act on other orbitals and are too strong on these. With a U the d electrons can settle in several states. So where a magnetic ion's electrons have a choice of orbitals, or a magnet has little or no gap, the DFT code searches for the lowest state within the cell. Where its orbitals have less symmetry than the crystal, the atoms are free to follow. Bonding puts some charge into orbitals that are formally empty, most often under 0.4 of an electron for each orbital and spin, but up to about 0.75 in those that point at the anions around trivalent or tetravalent Mn or Ni. So a d shell's printed occupations add up to more than its ion's count, by about 0.3 for a divalent ion in an oxide, 1 for a trivalent one, 2 for a tetravalent one, and 2 to 4.5 where it is formally empty.", "caveats": ["The reference energies of O₂, F₂, Cl₂ and each metal with a U, and most values of U, were fitted to measured formation enthalpies, which may have included this crystal's."]}, "structure": {"origin_choice": 2, "cell": {"a": 8.084}, "sites": [["Co", "8a", 0.125, 0.125, 0.125], ["Co", "16d", 0.5, 0.5, 0.5], ["O", "32e", 0.2639, 0.2639, 0.2639]], "relaxed_in": "r²SCAN+U (U = 2.3 eV on Co)", "starting_structure": "a measured one from the Crystallography Open Database", "before_relaxation": {"space_group": "Fd-3m", "origin_choice": 2, "cell": {"a": 8.082}, "sites": [["Co", "8a", 0.125, 0.125, 0.125], ["Co", "16d", 0.5, 0.5, 0.5], ["O", "32e", 0.2627, 0.2627, 0.2627]]}}, "values": {"volume_Å3_per_atom": 9.44, "density_g_per_cm3": 6.05, "formation_energy_eV_per_atom": -1.309, "band_gap_eV": 2.38, "least_direct_gap_eV": 2.48, "magnetic_order": "antiferromagnetic", "net_spin_moment_μB_per_formula_unit": 0.0, "largest_atomic_spin_moment_μB": 2.45}, "measured": ["Measured at 301 K: a = 8.082 Å (Physics and Chemistry of Minerals 17, 168, 1990; COD 9005887). The relaxed volume is 0.1% larger. In the measured cell, the relaxed fractional coordinates put every atom within 0.02 Å of its measured place."], "notes_on_the_results": {"notes": ["Relaxed Co₃O₄: space group Fd-3m, 14 atoms in the primitive cell, 9.44 Å³ per atom, 6.05 g/cm³", "Neighbours: Co1 has 4 O at 1.94 Å [CoO₄ tetrahedron]. Co2 has 6 O at 1.92 Å [CoO₆ octahedron, angles 83 to 97°]. O has 4 Co (3 at 1.92 and 1 at 1.94 Å). The shortest Co–Co distance is 2.86 Å.", "Formation energy: −1.309 eV per atom, from Co's fitted energy and O₂'s fitted energy.", "Magnetism: antiferromagnetic, with no net moment. Spins are opposed in 3/4 of the Co1–Co1 pairs at 3.50 Å. The spins form (111) layers 1.2 to 3.5 Å apart, two up and two down. The moments within atomic spheres, whose radii are about 0.4 of each atom's shortest bond and so grow with it, are Co1 ±2.45, O ±0.04 μB.", "This is the lowest state found from 11 collinear starts. On the structure relaxed from parallel spins, rougher runs with fewer k-points give the states these energies in meV per magnetic atom, by the share of Co1–Co1 pairs that are opposed: this order (3/4 at 3.50 Å), −16.4; half at 3.50 Å, −12.0; all at 3.50 Å, −8.4; 1/4 at 3.50 Å, −0.8; parallel, 0. With each relaxed and with the full k-points, this state lies 16.7 meV per magnetic atom below parallel spins. The list leaves out the state without moments, which lies at +3594. The atoms that count as magnetic here are 1/3 of the Co.", "Occupations of the d shells' natural orbitals, out of 1 for each spin, with U = 2.3 eV on Co: Co1, majority 0.99 × 5 and minority 0.98 × 2, 0.11 × 3; Co2, 0.99 × 3, 0.34, 0.32 in both spins.", "These electrons may settle in several states, and this is the lowest that a search found in this cell. A run that starts from free atoms' orbitals, with high parallel spins, ends instead in a metal. That lies 340 meV per atom above the lowest state that a search of the orbitals finds, with both on a starting guess that a learned potential had relaxed and DFT hadn't.", "Band gap (r²SCAN+U): 2.38 eV, indirect. The least direct gap is 2.48 eV. That is in the zone of the magnetic cell, which is twice as large as the crystal's primitive cell and folds its bands."]}, "run_times": {"this_calculation": ["r²SCAN+U single point, 25 runs: from 6 s (14 atoms, 4×4×4 k-mesh, light settings) to 8.3 min (14 atoms, 5×5×5 k-mesh, spin-polarised, light settings) on 4 vCPUs, summing to 35 min.", "r²SCAN+U single point (28 atoms, 256 k-points, spin-polarised): 40 s on 16 vCPUs (AMD EPYC).", "r²SCAN+U search for the lowest filling of the orbitals, 3 runs (spin-polarised, light settings): from 50 s (28 atoms, 16 k-points) to 3.8 min (14 atoms, 16 k-points) on 4 vCPUs, summing to 7.2 min.", "r²SCAN+U relaxation (14 atoms, 4×4×4 k-mesh, spin-polarised, 4 steps): 63 s on 4 vCPUs (Intel Xeon).", "r²SCAN+U relaxation (28 atoms, 32 k-points, spin-polarised, 4 steps): 86 s on 16 vCPUs (Intel Xeon).", "r²SCAN+U single point with band energies, 3 runs (28 atoms, 256 k-points, spin-polarised): from 45 s (bands at 37 k-points) to 82 s (bands at 39 k-points) on 16 vCPUs, summing to 3.3 min.", "Together these used 4.3 vCPU-hours."]}}